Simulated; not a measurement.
{"material": "amorphous BN on monolayer MoS₂", "family": "amorphous insulators on monolayer channels", "design": {"channel": "MoS2", "host": "B", "guest": null, "share": 0.2, "nitrogen": 1}, "method": "Our DFT code. PAW at 500 eV. The learned potential PET-MAD quenches 16 films of the insulator, with some water on their faces, and lays one sheet on each. r²SCAN+rVV10 relaxes these periodic stacks for up to about eight steps. They line up the two sides' potentials in r²SCAN. The insulator's edges are medians over six cells of the glass alone, which PET-MAD quenches and r²SCAN relaxes, from PBE0 with 1/ε∞ of exact exchange in a snapshot of their vibrations. The channel's are HSE06's, with spin–orbit shifts. VASP gives ε∞, the channel's lattice and those shifts.", "check_against_measurements": {"summary": "This method failed its check, against 20 barriers for holes by photoemission on MoS₂ and WS₂ of one or more layers. A change of insulator was 1.31 eV off (root mean square), where 0.5 was allowed and predicting no change gives 1.28. The values were 1.0 eV off, and the worst, one each of TiO₂ and ZnO, 2.5 eV. Three changes of channel on silica were 0.95 eV off, against 0.57. Six conduction edges by internal photoemission were from 0.4 eV too low to 1.4 eV too high. These figures are from before hydrogen was tethered to the anions in the melt. The channel's gap, which the barrier for electrons subtracts, is unchecked, as are the density, the permittivity and the bonds.", "properties": {}}, "no_result": "Only 3 of the 6 cells of the glass could be calculated.", "run_times": ["r²SCAN and HSE06 on the channel in our DFT code, 2 runs (3 to 12 atoms): 8 to 30 s each on 16 vCPUs (AMD EPYC, Intel Xeon).", "melt, quench and vibrations of the glass with PET-MAD, 6 runs (156 atoms): 3,615 to 4,183 s each on 4 vCPUs (AMD EPYC).", "r²SCAN relaxation of the glass in our DFT code, with no result, 3 runs: 362 to 430 s each on 16 vCPUs (AMD EPYC).", "r²SCAN relaxation of the glass in our DFT code, 3 runs (156 atoms): 138 to 328 s each on 16 vCPUs (AMD EPYC).", "levels of the glass in our DFT code, once with HSE06 and twice with dielectric-dependent PBE0, 3 runs (156 atoms): 203 to 245 s each on 16 vCPUs (AMD EPYC).", "melt and quench of the film with PET-MAD, 16 runs (183 atoms): 3,180 to 3,566 s each on 4 vCPUs (AMD EPYC).", "relaxation of the sheet on the film with PET-MAD and D3, 16 runs (219 atoms): 564 to 893 s each on 4 vCPUs (AMD EPYC).", "r²SCAN+rVV10 relaxation of the stack in our DFT code, 16 runs (219 atoms): 57 to 164 s each on 16 vCPUs (AMD EPYC, Intel Xeon)."]}